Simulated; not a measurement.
{"formula": "RbAg2PO4", "space_group": "I-42m", "property": "spin–orbit splittings at the band edges", "method": {"name": "r²SCAN with spin–orbit coupling", "program": "dft", "known_error": "In our tests on 11 semiconductors with no atom heavier than tellurium, r²SCAN's split-off energies were typically 5% under the measured ones (in Carrier and Wei, arXiv:cond-mat/0403409), while its gaps are usually too narrow, and its spin splittings have had only one test against measurement (Sakano et al., arXiv:1205.3005)."}, "notes": ["The bands, and so the gap, were made self-consistent with spin–orbit coupling, with no atom moved.", "Coordinates of k are in the reciprocal axes of the conventional cell.", "The remaining notes are on the crystal's structure and ground state.", "r²SCAN puts Cu's and Ag's filled d levels too high, so such a compound's gap is typically 0.8 to 1.5 eV too narrow, and can close."], "values": {"r²SCAN_gap_without_the_coupling_eV": 1.49, "r²SCAN_gap_with_the_coupling_eV": 1.48, "valence_top_at": "zone-boundary point k = (0, 0, 1)", "conduction_bottom_at": "Γ", "valence_spin_splitting_meV": 0, "valence_spin_splitting_coefficient_α_eV_Å": "under 0.05", "conduction_spin_splitting_meV": 0, "conduction_spin_splitting_coefficient_α_eV_Å": "under 0.05"}, "structure": {"cell": {"a": 5.77, "c": 7.187}, "sites": [["Rb", "2a", 0, 0, 0], ["Ag", "4d", 0, 0.5, 0.25], ["P", "2b", 0, 0, 0.5], ["O", "8i", 0.1565, 0.1565, 0.3772]], "relaxed_in": "r²SCAN", "starting_structure": "a calculated one, made by putting other elements into a structure from the Materials Project or the Crystallography Open Database and relaxing it with the learned potential PET-OMat"}, "ground_state": {"method": "r²SCAN", "program": "dft", "energy_above_hull_meV_per_atom": 0, "magnetic_order": "none"}, "notes_on_the_results": {"notes": ["Without the coupling, neither edge is a threefold level that lies clear of the other bands, so no split-off energy is given.", "Spins at the valence edge: the band's two branches lie within 1 meV of each other. Near the zone-boundary point k = (0, 0, 1) they have no splitting that is linear in k, or one with a coefficient under 0.05 eV Å. The fit gives about 0.011, which is too small to be resolved here.", "Spins at the conduction edge: the band's two branches lie within 1 meV of each other. Near Γ they have no splitting that is linear in k, or one with a coefficient under 0.05 eV Å. The fit gives about 0.012, which is too small to be resolved here."]}, "run_times": {"this_property": ["r²SCAN+SOC single point with band energies (8 atoms, 72 k-points, with a search for the band edges over many further k-points): 13 s on 16 vCPUs (AMD EPYC)."]}}